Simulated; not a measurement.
{"formula": "Sr3Al2As4", "space_group": "C2/c", "property": "point defect", "of": {"defect": "Sr vacancy", "site": ["Sr", "8f", 0.1221, 0.3704, 0.5381]}, "method": {"name": "HSE06 supercell at one k-point, with the atoms held where r²SCAN+rVV10 left them after a search in PBEsol, and corrected for its size", "program": "VASP 6.6.1, with our DFT code for the band gap and the permittivities, and pydefect 0.10.1 for the correction", "known_error": "This sort of defect wasn't checked systematically, but donors' levels deeper than 0.1 eV were 0.3 eV from measured ones on average, and anion vacancies' 0.5 eV; it binds localised holes less deeply than our study in r²SCAN, by up to 2 eV in the widest gaps."}, "notes": ["Charges from +2 to −2 were calculated, in a supercell of 54 atoms whose images lie 10.4 Å apart. There, at one mean-value k-point, away from Γ, VASP relaxed 35 defect structures with PBEsol, and then, with r²SCAN+rVV10, the best at each charge that the defect held. A relaxation stops, often at its first step in the second functional, once it is predicted to gain under 4 meV more in the first or 8 meV in the second, and that gain is counted. One that runs out of steps may have up to 50 meV left. The size correction (after Kumagai and Oba) uses a static permittivity of 13.6 to 17.4 by axis. Of two sites it is on the one that is lowest at a charge of −2, by 0.03 eV in PBEsol. Its other charges were started only there, and on another site its levels may differ.", "At a charge of 0 or above, the vacancy's holes can bond the anions around it in many ways. So further starting structures brought those anions together, or moved one towards the empty site. The most promising new structures, if any, were also relaxed in r²SCAN+rVV10, and count where it finds them clearly lower. A still lower one isn't ruled out.", "Only the nearest neighbours are listed, so longer bonds may be left out.", "A shallow level's depth isn't the hybrid's own, since the model takes its mass and permittivity from the study in r²SCAN.", "The remaining notes are on the crystal's structure and ground state.", "The gap in r²SCAN+rVV10 is typically 20 to 30% too narrow, by our tests."], "caution": "Some of these results are doubtful; see the notes after them.", "values": {"host_band_gap_eV": 1.78, "stable_charges": null, "transition_levels": [{"charges": "+2/-1", "above_valence_band_eV": null, "below_conduction_band_eV": null}, {"charges": "-1/-2", "above_valence_band_eV": 0.08, "below_conduction_band_eV": 1.69, "kind": "shallow acceptor"}]}, "structure": {"cell": {"a": 13.5, "b": 10.442, "c": 6.806, "beta": 90.48}, "sites": [["Sr", "4e", 0, 0.0982, 0.25], ["Sr", "8f", 0.1221, 0.3704, 0.5381], ["Al", "8f", 0.205, 0.1234, 0.9189], ["As", "8f", 0.116, 0.3245, 0.0245], ["As", "8f", 0.159, 0.0822, 0.5741]], "relaxed_in": "r²SCAN+rVV10", "starting_structure": "a calculated one from the Materials Project"}, "ground_state": {"method": "r²SCAN+rVV10", "program": "our DFT code", "energy_above_hull_meV_per_atom": 0, "magnetic_order": "none"}, "notes_on_the_results": {"notes": ["VASP then ran HSE06 on four of the defect's structures and on the perfect cell, with the atoms held. Those are the states that were stable in r²SCAN or might become so, and the hybrid hasn't tested any other charge. The valence-band top is the perfect cell's highest level, moved by r²SCAN's step from its k-point to the true top, and the gap of 1.8 eV is HSE06's by our DFT code.", "As the Fermi level rises through the gap, the defect's charge seems to go from +2 to −1, then −2. (+2/−1) isn't settled: at a charge of +1, its electron might trap itself in so polar a crystal, and no distortion that would trap it was calculated. The charge of +2 may not be stable at all, since the state at a charge of 0 may lie lower. (−1/−2) is shallow: no deeper state of its hole was found, and a hydrogen-like model with a calculated band mass of 0.35 free-electron masses binds it by roughly 0.084 eV.", "Counting from the valence-band top, the study from r²SCAN+rVV10's energies, in the same gap, has (0/−1) not settled; (−1/−2) at 0.17 eV. That study's energy at a charge of −1 isn't plain r²SCAN's, whose self-interaction tends to spread a carrier. The trapped hole's energy is taken from its orbital, as calculated in the same structure without that carrier.", "At a charge of −2, its 6 nearest As (at first 3.06 to 3.53 Å away) move by up to 0.2 Å outwards and 0.1 Å inwards, and its nearest Al (at first 3.54 Å away) moves about 0.1 Å inwards. At a charge of +2, one As atom nearby moves 2.4 Å towards the site, and then has 2 As at 2.55 to 2.63 Å and 1 Al at 2.66 Å.", "These further numbers aren't settled. By HSE06's own states, at +2, 0, −1 and −2, (0/−1) lies 0.14 eV inside the valence band, and (+2/−2) lies 0.04 eV above the valence-band top."]}, "run_times": {"this_property": ["Our DFT code, r²SCAN single point (18 atoms, 24 k-points): 7 s on 4 vCPUs (AMD EPYC).", "Our DFT code, r²SCAN single point (18 atoms, 90 k-points): 14 s on 16 vCPUs (AMD EPYC).", "Our DFT code, r²SCAN single point with band energies (18 atoms, 24 k-points, bands at 64 k-points): 16 s on 16 vCPUs (AMD EPYC).", "Our DFT code, r²SCAN single point with band energies, 2 runs (18 atoms): 12 s (24 k-points, bands at 5 k-points) and 27 s (50 k-points, bands at 4 k-points) on 4 vCPUs (AMD EPYC).", "Our DFT code, HSE06 single point with band energies (18 atoms, 36 k-points, bands at 1 k-point): 2.2 min on 32 vCPUs (AMD EPYC).", "Our DFT code, r²SCAN DFPT Γ-point phonons, permittivity and Born charges with their ground state (18 atoms, 30 k-points, further k-points of its own for the field's response): 7.4 min on 16 vCPUs (Intel Xeon).", "pydefect, finite-size charge corrections, 30 runs: 2 to 4 s each on 4 vCPUs, summing to 68 s.", "Its runs, timed or not, include those on the perfect crystal, and the semilocal search for the defect's structures."]}}